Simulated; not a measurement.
{"formula": "Ni3CuBe2", "space_group": "P4/mmm", "property": "relaxed structure and formation energy", "method": {"name": "r²SCAN", "program": "our DFT code", "known_error": "On alloys and other crystals with few anions or none in our tests, it missed measured formation enthalpies by 0.05 eV per atom and volumes by 1.5% on average. Its competing phases and elements may have used any of our builds. Put on one zero, their energies agreed within 0.13 meV per atom in nine of ten, but about one magnetic run in fifty ended in another state."}, "notes": ["A learned potential took the relaxation's first steps, and DFT finished it. No distortion of lower symmetry was looked for, except any that an order of spins or orbitals brings, so the crystal may be unstable against one.", "The hull is built from a list of measured and predicted phases of these elements, in the same method. Most of those were relaxed by a learned potential and then loosely by DFT, which in a few left the potential's cell as it was.", "In our tests the cohesive energies of 22 transition metals missed by 0.4 eV per atom on average, and a compound carries its elements' errors in proportion.", "The states at the Fermi level are averaged over about 0.1 eV.", "A label such as Ni1 counts that element's sites, in the structure's order.", "The formation energy is relative to ferromagnetic fcc Ni, fcc Cu and hcp Be.", "Our list of phases has no other structure of this formula, so none was compared."], "values": {"formation_energy_eV_per_atom": -0.298, "energy_above_hull_meV_per_atom": 10, "cohesive_energy_eV_per_atom": 4.54, "band_gap_eV": 0.0, "states_at_fermi_level_per_eV_per_atom": 0.32, "unenhanced_sommerfeld_coefficient_mJ_per_K2_per_mol_of_atoms": 0.76, "density_g_per_cm3": 7.59, "volume_Å3_per_atom": 9.39, "magnetic_order": "none", "dimensions_of_bonding": 3, "is_polar": false, "nearest_neighbours_Å": {"Ni–Be": 2.21, "Ni–Cu": 2.48}, "neighbours": {"Ni1": "8 Be at 2.25 Å and 6 Ni (4 at 2.57 and 2 at 2.59 Å)", "Ni2": "4 Be at 2.21 Å, 4 Cu at 2.48 Å and 5 Ni (4 at 2.57 and 1 at 2.59 Å)", "Cu": "8 Ni at 2.48 Å and 4 Cu at 2.57 Å [cuboctahedron]", "Be": "8 Ni (4 at 2.21 and 4 at 2.25 Å) and 4 Be at 2.57 Å"}, "shortest_distances_of_other_pairs_Å": {"Cu–Be": 2.95}, "lowest_mixture_of_other_formulas": [{"formula": "NiBe", "space_group": "Pm-3m", "share_of_atoms": 0.667, "formation_energy_eV_per_atom": -0.462, "structure_is_from": "the Materials Project"}, {"formula": "Cu", "share_of_atoms": 0.167}, {"formula": "Ni", "share_of_atoms": 0.167}], "energy_above_that_mixture_meV_per_atom": 10}, "structure": {"cell": {"a": 2.567, "c": 8.555}, "sites": [["Ni", "1a", 0, 0, 0], ["Ni", "2g", 0, 0, 0.3026], ["Cu", "1d", 0.5, 0.5, 0.5], ["Be", "2h", 0.5, 0.5, 0.1548]], "relaxed_in": "r²SCAN", "before_relaxation": {"source": "a calculated one from the Alexandria database", "space_group": "P4/mmm", "cell": {"a": 2.579, "c": 8.743}, "sites": [["Ni", "1a", 0, 0, 0], ["Ni", "2g", 0, 0, 0.301], ["Cu", "1d", 0.5, 0.5, 0.5], ["Be", "2h", 0.5, 0.5, 0.1533]]}}, "repeats": [{"of": "relaxation and ground state", "report": ["VASP relaxed Ni₃CuBe₂ again in r²SCAN, from our DFT code's structure but with its own starting spins, with VASP's own PAW files and energies of the elements. Our DFT code's values are in brackets.", "It has space group P4/mmm, with a = 2.563 Å (2.567 Å), c = 8.575 Å (8.555 Å), and no atom shifted by more than 0.001 Å within the cell.", "Formation energy: −0.296 eV per atom (−0.298).", "Volume: 9.39 Å³ per atom (9.39).", "Gap: 0.00 eV (0.00)."], "run_times": {"this_calculation": ["The learned potential PET-OMat, finite-difference Hessian to precondition DFT's relaxation, 2 runs (6 atoms): 10 to 13 s each on 4 vCPUs (Intel Xeon)."]}}], "notes_on_the_results": {"notes": ["The relaxed crystal is itself among the listed phases, one from Alexandria.", "No lower state came from starting with parallel spins."]}, "run_times": {"relaxation_and_ground_state": ["The learned potential PET-OMat, first guess at the structure, which DFT may not use (6 atoms): 7 s on 4 vCPUs (AMD EPYC).", "Our DFT code, r²SCAN single point, 5 runs (6 atoms): from 8 s (243 k-points, spin-polarised) to 15 s (1,536 k-points) on 4 vCPUs (Intel Xeon), summing to 57 s.", "Our DFT code, r²SCAN relaxation (6 atoms, 600 k-points, 6 steps): 18 s on 4 vCPUs (Intel Xeon).", "Our DFT code, r²SCAN relaxation (6 atoms, 1,536 k-points, 5 steps): 9 s on 16 vCPUs (Intel Xeon).", "Our DFT code, r²SCAN single point with band energies (6 atoms, 726 k-points, bands at 348 k-points): 22 s on 4 vCPUs (Intel Xeon).", "Together these used 9.3 vCPU-minutes."]}}